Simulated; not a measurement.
{"film": "amorphous Al₃O₃N", "guest": "Zn", "method": "Plane-wave PAW DFT in our DFT code, at Γ, in fixed periodic cells with one added atom of the guest. Many starts were proposed by a learned potential, and r²SCAN found every structure here, with a cutoff of 330 eV, coarse grids and a held total spin. Energies are single points at those structures, with a free spin and the program's search for lower electronic states, in r²SCAN, r²SCAN+rVV10 and PBEsol at 570 eV, and in HSE06 and DD-PBE0 at 510 eV. (The cutoffs are smooth, and the program's warnings quote their upper ends, 10% higher.) Another method may prefer another site, spin or path than r²SCAN's. DD-PBE0 is PBE0 with 1/ε∞ of exact exchange, here 0.31. A full shell with a wide gap was tested for a magnetic state only in r²SCAN. There is no spin–orbit coupling, and no thermal or zero-point term. A cell's highest filled and lowest empty Kohn–Sham levels are given where they lie at the guest, shifted for its images, which can put them outside the gap.", "cells": "The film is modelled by 6 periodic cells, with no surface, which were chosen from 12 for a low energy and a wide gap. First the learned potential PET-MAD-S 1.6 quenched them from the melt at a median rate of about 60 K/ps, with springs to keep hot anions from pairing. r²SCAN, in an earlier build of our DFT code, then aged each by keeping whichever of over 100 local disturbances lowered it, and r²SCAN+rVV10 relaxed it to zero stress. This record uses 2 of them.", "check_against_measurements": "We found no measured energy of solution or charge level to check these against. Ten ions' bonds in silica, two silicate glasses and As₂Se₃ were a mean of 3.7% from those in X-ray absorption, and mostly too long, which missed our mark of 3%. The measured ions have compensating charges nearby, which these lack, and six are in a glass of another composition.", "known_errors": "Cells scatter by a median 0.14 eV, and in 10 trials another seed's first search moved the stablest energy by a mean of 0.15 eV (each about 6% of a typical one), and at worst by 0.65 eV. In cells four times as large, 9 energies at charge +1 moved by a mean of 0.02 eV (about 1%), 16 at +2 by 0.10 eV (2%), and 10 at higher charges by 0.25 eV (5%), and at worst by 0.53 eV. About a tenth of charged sites have a potential that is centred away from the guest, and can be further off. VASP's r²SCAN, at the same structures, differed from 21 energies of solution by a mean of 0.04 eV (1.5%). A search twice as hard found a site over 0.1 eV lower for 16 of 81 charges, and ended that much higher for 3. Real films have rarer and deeper sites, and other defects, than a few small cells do, and their density may differ.", "film_alone": {"atoms_in_a_cell": {"Al": 48, "N": 16, "O": 48}, "density_g_per_cm3": 3.19, "r²SCAN_permittivity_at_Γ_as_a_median_of_three_cells": {"static": 8.93, "optical": 3.19}, "gap_at_Γ_eV": {"r²SCAN": 3.8, "r²SCAN+rVV10": 3.74, "PBEsol": 3.14, "HSE06": 4.7, "DD-PBE0": 5.99}}, "definitions": "An energy of solution is that of moving one atom from its own crystal (hcp Zn, relaxed in each semilocal method on a dense mesh), or from the vacuum, to the lowest site found in a cell. Any electrons go to or from the middle of that method's gap. A real contact sets another Fermi level, and each eV higher adds the charge × 1 eV, so a negative energy needn't mean that the metal dissolves. A charge is the whole cell's, and needn't be the guest's oxidation state. Its images are corrected by Kumagai and Oba's scheme. Charges from 0 to +2 were tried. A learned potential relaxed over 100 starts in a cell, in its voids and its bonds, and at each charge r²SCAN relaxed the lowest few and some others. In cell 1 r²SCAN also started from low sites found there for Ga. In cell 2 r²SCAN also started from low sites found there for Co. The guest replaces no atom, so a slow reaction with the film could end lower. A charge has values only if r²SCAN leaves no loose electron, hole or spin in the film in at least half of the cells, though the film's own bonds may take up or give a pair of electrons. A level under 0 or over the gap lies in a band. Two of the film's atoms count as bonded up to 0.33 Å over their covalent radii's sum, unless both are Si, Ge, B or P and they share two or more N, O or C neighbours. A bond is listed as broken or made only if their distance also changes by over 0.5 Å, and a metal's contacts with metals, Si or Ge aren't listed.", "stablest_charge_at_mid-gap": {"r²SCAN": "+2", "r²SCAN+rVV10": "+2", "PBEsol": "+2", "HSE06": "+2", "DD-PBE0": "+2"}, "its_mean_energy_of_solution_eV": {"from_its_crystal": {"r²SCAN": 1.24, "r²SCAN+rVV10": 1.07, "PBEsol": 0.96}, "from_the_free_atom": {"r²SCAN": -0.23, "r²SCAN+rVV10": -0.61, "PBEsol": -0.63, "HSE06": -0.41, "DD-PBE0": -0.66}}, "mean_charge_levels_over_the_valence_edge_eV": {"r²SCAN": {"+2/0": 2.2}, "r²SCAN+rVV10": {"+2/0": 2.18}, "PBEsol": {"+2/0": 1.92}, "HSE06": {"+2/0": 2.95}, "DD-PBE0": {"+2/0": 3.7}}, "methods_agree_on": {"the_stablest_charge": true, "the_sign_from_its_crystal": true, "the_sign_from_the_free_atom": true}, "by_charge": {"0": {"mean_from_its_crystal_eV": {"r²SCAN": 1.84, "r²SCAN+rVV10": 1.7, "PBEsol": 1.65}, "mean_from_the_free_atom_eV": {"r²SCAN": 0.36, "r²SCAN+rVV10": 0.02, "PBEsol": 0.07, "HSE06": 0.79, "DD-PBE0": 0.74}, "r²SCAN_lowest_sites": {"cell 1": {"from_its_crystal_eV": 1.59, "film's_bonds_changed": {"broken": {"Al–N": 2, "Al–O": 1}, "made": {"Al–O": 2}}, "neighbours_Å": "N 1.97, O 2.33, O 2.42, Al 2.53", "guest's_Bader_charge_e": 0.21, "cell's_moment_μB": 0, "highest_filled_level": {"over_the_film's_valence_edge_eV": 1.24, "share_on_the_guest": 0.31}, "atoms_within_3.6_Å_of_the_guest_xyz": "N -0.24 1.79 0.79; O -1.78 -0.44 -1.43; O -1.38 -1.10 1.66; Al 2.10 -0.52 -1.30; Al -0.52 -0.65 -2.64; O 1.09 0.10 -2.72; O 2.39 1.45 -0.97; O 1.35 0.46 2.60; O 0.89 -2.10 1.92; Al -0.02 -0.76 2.95; Al 1.17 2.08 1.90; Al -0.68 -2.70 1.27; Al -0.13 3.22 -0.32; Al -1.52 1.99 2.13; O -0.53 -3.37 -0.39; O -2.97 1.14 1.50; Al 1.66 1.82 -2.58"}, "cell 2": {"from_its_crystal_eV": 2.09, "film's_bonds_changed": {"broken": {"Al–O": 2}, "made": {"Al–O": 2}}, "neighbours_Å": "O 2.00, O 2.29, Al 2.40, Al 2.73", "guest's_Bader_charge_e": 0.01, "cell's_moment_μB": 0, "highest_filled_level": {"over_the_film's_valence_edge_eV": 0.8, "share_on_the_guest": 0.32}, "atoms_within_3.6_Å_of_the_guest_xyz": "O -0.42 0.77 -1.80; O 1.15 -1.31 -1.49; Al -0.38 1.17 2.07; O 2.41 -0.16 0.68; Al 1.11 0.21 -2.48; Al -0.34 -2.27 1.48; Al -2.12 1.14 -1.45; N -1.32 -2.53 -0.14; Al -0.21 -2.59 -1.62; O -3.04 -0.02 -0.42; O 0.91 -1.52 2.52; Al 2.43 -1.90 0.10; O -1.95 -1.30 2.13; Al -2.78 -1.61 0.53; O 1.15 -3.01 0.49; N 0.06 2.89 1.52; O -2.22 2.39 -0.19; Al 2.30 -0.21 2.57; O 1.04 0.92 3.21; N 2.67 1.21 -2.00; Al 3.45 0.98 -0.23; O 0.97 3.36 -0.84"}}}, "+1": {"mean_from_its_crystal_eV": {"r²SCAN": 1.85, "r²SCAN+rVV10": 1.68, "PBEsol": 1.58}, "mean_from_the_free_atom_eV": {"r²SCAN": 0.38, "r²SCAN+rVV10": -0.01, "PBEsol": -0.01, "HSE06": 0.54, "DD-PBE0": 0.42}, "r²SCAN_lowest_sites": {"cell 1": {"from_its_crystal_eV": 1.67, "charge_correction_in_that_eV": 0.16, "film's_bonds_changed": {"broken": {"Al–N": 2, "Al–O": 1}, "made": {"Al–N": 1, "Al–O": 2}}, "neighbours_Å": "N 1.90, O 1.96, O 2.19", "guest's_Bader_charge_e": 0.97, "cell's_moment_μB": 1.0, "guest's_Hirshfeld_moment_μB": 0.22, "atoms_within_3.6_Å_of_the_guest_xyz": "N 0.24 1.71 0.79; O -1.22 -0.64 -1.40; O -0.87 -1.20 1.60; Al -0.05 -0.82 -2.71; O 1.50 -0.03 -2.55; O -2.45 1.02 1.50; Al -1.02 1.91 2.17; Al 2.71 -0.61 -1.33; Al 0.50 -0.87 2.92; Al -0.18 -2.84 1.26; O 1.85 0.34 2.56; Al 0.35 3.14 -0.33; Al 1.67 1.95 1.88; O 1.39 -2.20 1.86; Al -2.69 -0.78 1.73; O 2.89 1.27 -0.93; O -0.02 -3.45 -0.41; Al -2.86 -1.42 -1.44; N 0.65 2.78 -2.15"}, "cell 2": {"from_its_crystal_eV": 2.03, "charge_correction_in_that_eV": 0.22, "film's_bonds_changed": "none", "neighbours_Å": "O 2.07, O 2.08, N 2.47, Al 2.67", "guest's_Bader_charge_e": 0.77, "cell's_moment_μB": 1.0, "guest's_Hirshfeld_moment_μB": 0.31, "highest_filled_level": {"over_the_film's_valence_edge_eV": 2.4, "share_on_the_guest": 0.33}, "atoms_within_3.6_Å_of_the_guest_xyz": "O 0.52 -1.24 1.57; O -1.84 -0.85 0.48; N 0.94 0.82 -2.13; O -0.36 1.86 1.63; O 2.09 1.61 0.09; Al -0.58 1.84 -1.85; Al -1.15 -1.16 2.14; Al 2.04 -0.63 -2.01; Al 0.90 2.76 0.74; O -2.05 0.82 -2.03; Al 2.06 -1.91 1.07; N 1.94 -2.16 -0.88; Al -2.21 -2.32 -0.49; N -0.42 3.17 -0.56; Al -1.67 2.72 0.81; O 1.91 1.21 2.56; O -1.25 0.21 3.24; Al -3.36 0.26 -0.88; O -1.03 -2.78 -1.86; Al 3.14 0.94 1.32; Al 2.48 1.91 -1.69; Al 0.18 1.38 3.31"}}}, "+2": {"mean_from_its_crystal_eV": {"r²SCAN": 1.24, "r²SCAN+rVV10": 1.07, "PBEsol": 0.96}, "mean_from_the_free_atom_eV": {"r²SCAN": -0.23, "r²SCAN+rVV10": -0.61, "PBEsol": -0.63, "HSE06": -0.41, "DD-PBE0": -0.66}, "r²SCAN_lowest_sites": {"cell 1": {"from_its_crystal_eV": 1.43, "charge_correction_in_that_eV": 0.8, "film's_bonds_changed": {"broken": {"Al–O": 1}}, "neighbours_Å": "O 1.87, N 1.95, O 2.06, O 2.11", "guest's_Bader_charge_e": 1.26, "cell's_moment_μB": 0, "atoms_within_3.6_Å_of_the_guest_xyz": "O -0.44 -0.99 -1.52; N 1.28 1.41 0.44; O -1.41 0.68 1.35; O 0.04 -1.52 1.46; Al -1.78 -1.18 1.68; Al 0.01 1.67 2.20; Al 2.21 1.10 -1.28; O 2.19 -0.45 -2.13; Al 0.81 -1.28 -2.75; Al -2.01 -1.86 -1.57; N -2.78 -1.67 0.12; Al 1.12 3.13 -0.36; Al 1.44 -1.24 2.77; Al 0.74 -3.15 1.08; O 0.37 0.33 3.41; Al 2.63 1.59 1.70"}, "cell 2": {"from_its_crystal_eV": 1.06, "charge_correction_in_that_eV": 0.83, "film's_bonds_changed": "none", "neighbours_Å": "O 2.02, N 2.05, O 2.05, O 2.44", "guest's_Bader_charge_e": 1.22, "cell's_moment_μB": 0, "atoms_within_3.6_Å_of_the_guest_xyz": "O 0.43 -1.16 1.59; N 0.70 0.72 -1.79; O -1.83 -0.80 0.47; O -0.48 1.74 1.64; O 1.95 1.57 0.26; Al -0.75 1.92 -1.76; Al -1.25 -1.12 2.18; Al 1.92 -0.69 -1.89; N 1.81 -2.19 -0.75; O -2.17 0.85 -1.88; Al 0.78 2.76 0.88; Al 1.96 -1.93 1.19; N -0.55 3.16 -0.43; Al -2.32 -2.32 -0.41; Al 2.35 1.86 -1.50; Al -1.80 2.71 0.94; O 1.77 1.18 2.70; Al 3.02 0.92 1.48; O -1.14 -2.79 -1.75; Al -3.49 0.26 -0.75"}}}}, "doubts": ["Some of these results are doubtful; see the notes after them."], "notes_on_the_results": {"doubts": ["At charge +1 in cell 1, in PBEsol, much of the spin lies in the film, away from the guest.", "At charge +2 in cell 1, a site that was lower only by the film's own settling was passed over."]}, "run_times": ["the guest's starting places, by geometry alone, 2 runs: 17 to 28 s each on 4 vCPUs (Intel Xeon).", "relaxations with a learned potential, and not DFT, 12 runs (113 atoms): 4 to 22 s each on one shared H100.", "relaxations at each charge, in r²SCAN at the searches' cutoff, in our DFT code, 2 runs (113 atoms): 826 to 1,010 s each on 8 vCPUs (AMD EPYC 9755).", "relaxations at each charge, in r²SCAN at the searches' cutoff, in our DFT code, 7 runs (113 atoms): 32 to 218 s each on 4 vCPUs (AMD EPYC 9755, Intel Xeon).", "relaxations of the film with the guest taken out, in r²SCAN at the searches' cutoff, in our DFT code, 6 runs (112 atoms): 77 to 435 s each on 4 vCPUs (AMD EPYC 9755, Intel Xeon).", "single points in r²SCAN, with the search for lower states, in our DFT code, 4 runs (112 atoms): 79 to 140 s each on 8 vCPUs (AMD EPYC 9755).", "single points in r²SCAN, then r²SCAN+rVV10, then PBEsol, with the search for lower states, in our DFT code, 8 runs (112 to 113 atoms): 37 to 259 s each on 8 vCPUs (AMD EPYC, AMD EPYC 9755, Intel Xeon).", "single points in HSE06, then DD-PBE0, with the search for lower states, in our DFT code, 2 runs (112 atoms): 12 to 13 s each on one H200.", "single points in HSE06, then DD-PBE0, with the search for lower states, in our DFT code, 6 runs (113 atoms): 14 to 27 s each on one H100.", "the free atom in r²SCAN, in our DFT code (1 atoms): 19 s on 8 vCPUs (AMD EPYC).", "the free atom in r²SCAN+rVV10, in our DFT code (1 atoms): 18 s on 8 vCPUs (AMD EPYC).", "the free atom in PBEsol, in our DFT code (1 atoms): 8 s on 8 vCPUs (AMD EPYC).", "the free atom in HSE06, in our DFT code (1 atoms): 29 s on 8 vCPUs (AMD EPYC).", "the free atom in DD-PBE0, in our DFT code (1 atoms): 36 s on 8 vCPUs (AMD EPYC).", "the guest's own crystal, relaxed in r²SCAN, in our DFT code (2 atoms): 11 s on 8 vCPUs (AMD EPYC).", "the guest's own crystal, relaxed in r²SCAN+rVV10, in our DFT code (2 atoms): 12 s on 8 vCPUs (AMD EPYC).", "the guest's own crystal, relaxed in PBEsol, in our DFT code (2 atoms): 8 s on 8 vCPUs (AMD EPYC)."]}